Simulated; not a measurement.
{"step": "H2* + Cl* → HCl* + H*", "covered_by": "Cl*, 8 in the cell, or 8.2 a nm²", "face": "CsCl-type RuSi(110)", "about": "Part of a network of reactions for the thermal atomic layer deposition of RuSi on itself. The slab was cut from the crystal at rev-vdW-DF2's lattice (a = 2.931 Å), and is 6.3 Å thick, with its lowest 50% of atoms held and Ru and Si outermost. In rev-vdW-DF2 it had the lowest surface energy of 8 endings of 5 low-index faces that aren't polar, each in its smallest cell, at chemical potentials midway between those of the film's equilibria with its two neighbouring solids. In rev-vdW-DF2's tests of this slab with Cl, CO and an adatom, a finer k-mesh than the energies' moved an energy of adsorption by up to 0.03 eV (1.5%), a wider cell (where the site was the same) by 0.02 eV (1.1%), and more held layers by 0.04 eV (2.2%), where the percentages are of those energies' mean size. The film is taken to be this form of the crystal, though it may grow in another, or be amorphous.", "method": "Plane-wave PAW DFT in our DFT code. rev-vdW-DF2 made the structures and vibrations, from starts that learned potentials proposed, and r²SCAN+rVV10, optB88-vdW and RPBE are single points on those structures. optB88-vdW is close kin to rev-vdW-DF2, so their agreement shows little. RPBE has no dispersion, so it binds large fragments too weakly, to the slab and to each other. A star marks what is adsorbed. Energies are electronic, with no zero-point energy unless they say so. PET-MAD ran with D3 dispersion. The slab is Ru32Si32, with its lowest 32 atoms held, in a cell of 0.97 nm² by 22.5 Å, with a dipole correction. Its k-mesh is 2×2 shifted for structures and 3×3 for energies, which are extrapolated from a Gaussian smearing of 0.2 eV. Each energy had a search for lower electronic states. rev-vdW-DF2's also tested for a magnet, and the other methods have spin only where it found one. In a bond or a structure the slab's atoms are marked (s) and the layer's (l), and z is from the slab's highest atom under the layer alone. Atoms count as bonded within 1.22 times the sum of their covalent radii plus 0.1 Å, and hollows of different stacking aren't told apart. Wavenumbers are with the slab held still, so by the reduced mass the stretch of a bond to one of its atoms is too low, by up to about half where that atom is much the lighter. The layer is held still too, so the stretch of a heavy atom's bond to one of its light atoms can be several times too low. The layer's copies are spectators, and whatever the equation names is added to them. Every structure has that same count, which stay whole on the slab but are arranged anew, and its energy is taken against the layer alone, as its own search arranged it, which needn't be the lowest way. What is added can squeeze the spectators into the rest of a small cell, which can cost more than on a wide face at this coverage. Only a metal atom that is added, bare or in a complex, may bond to spectators, and not if one of its ligands is their like. Any other bond to one counts as another species, and so as another step. Whether such a layer would form, or last at a process's temperature, isn't tested here. Each reactant and product is at its lowest found, in a cell of its own with the whole layer. But H2* was sought by landing the free molecule, so a lower form may lie behind a barrier. A path may pass through such a form, and the values still count from the given one.", "the_layer_alone_in_rev-vdW-DF2": {"copies_by_their_bonds": {"Cl to 1 Ru": 2, "Cl to 2 Ru and 1 Si": 2, "Cl to 1 Ru and 1 Si": 2, "Cl to 1 Si": 2}}, "search": "The learned potential PET-MAD began 18 scans and 40 guesses with the bonds half made, tried tops in 80 further arrangements of the spectators, and refined the lowest. DFT tried 3 of its lowest paths, and a lower one may exist. Moves between sites, of the spectators too, are taken to be faster than the step.", "known_errors": ["Against 15 barriers of small molecules on Ru, Rh, Ir and NiAl, derived from measurements (three are those of functionals that match molecular beams, one of them RPBE), the mean absolute error was 0.41 eV (46% of the mean size) in rev-vdW-DF2, 0.50 (55%) in r²SCAN+rVV10, 0.35 (39%) in optB88-vdW and 0.16 (18%) in RPBE. On average rev-vdW-DF2 put the 7 from the gas 0.56 eV (77%) too low, the 5 splittings on the surface 0.29 eV (31%) too low and the 3 recombinations 0.28 eV (22%) too high. In rev-vdW-DF2, 29 differences between them of over 0.2 eV (0.87 on average) were 58% off, and 86% had the right sign. So rev-vdW-DF2 missed our pass mark (0.2 eV and 25%, with differences under 50% off and 85% right in sign). RPBE met it. Trends between faces are barely tested. No measured case had a halogen, a precursor or a large ligand, or was on Mo or a silicide.", "That check is of clean faces. Among spectators only two values were checked, water's binding among O on Ru and CO's barrier to burning among O on Rh (with 0.44 of a layer, against the measured 0.5), and the mean absolute error was 0.18 eV (20% of the mean size) in rev-vdW-DF2, 0.33 (37%) in r²SCAN+rVV10, 0.18 (21%) in optB88-vdW and 0.27 (30%) in RPBE. These are too few for a pass.", "A lower arrangement may exist. A fragment that is no step's reactant has seldom had such a start.", "Of 161 random states and tops on covered faces, a search twice as long from another seed found one lower by over 0.1 eV for 29 (18%), by 1.12 eV at most, and only a higher one for 25. It found one for 1 of the 2 that had none.", "In 14 random cases with no spin in the narrower cells, VASP's r²SCAN+rVV10 gave the saddles' heights over their two ends within 0.008 eV of this program's on average (1.0% of their mean size), and 0.04 eV at worst."], "outcome": "The top is a saddle that was converged on DFT's forces, with a negative curvature along its mode. DFT relaxations from its two sides gave the structures before and after it. Those could stop at 0.05 eV/Å, so either may be a shelf and no true minimum.", "top_above_the_reactants_eV": {"covered": {"rev-vdW-DF2": 1.0, "r²SCAN+rVV10": 1.12, "optB88-vdW": 1.05, "RPBE": 1.02, "range": "0.12 eV, 11% of their mean size (0.12 eV without RPBE)"}, "clean": {"rev-vdW-DF2": 0.76, "r²SCAN+rVV10": 0.84, "optB88-vdW": 0.74, "RPBE": 0.72}}, "top_above_the_products_eV": {"covered": {"rev-vdW-DF2": 0.87, "r²SCAN+rVV10": 1.16, "optB88-vdW": 0.87, "RPBE": 1.57, "range": "0.70 eV, 63% of their mean size (0.29 eV without RPBE)"}, "clean": {"rev-vdW-DF2": 0.13, "r²SCAN+rVV10": 0.16, "optB88-vdW": 0.14, "RPBE": 0.18}}, "reaction_energy_eV": {"covered": {"rev-vdW-DF2": 0.13, "r²SCAN+rVV10": -0.04, "optB88-vdW": 0.18, "RPBE": -0.54, "range": "0.72 eV, 324% of their mean size (0.22 eV without RPBE)", "signs": "differ"}, "clean": {"rev-vdW-DF2": 0.63, "r²SCAN+rVV10": 0.67, "optB88-vdW": 0.6, "RPBE": 0.54}}, "rise_of_the_top_from_the_clean_face_eV": {"r²SCAN+rVV10": 1.37, "optB88-vdW": 1.02, "RPBE": 1.53, "signs": "agree"}, "rates": {"about": "By transition-state theory, at kT/h over the highest in free energy of the top and the two sides, with no tunnelling, diffusion or count of equivalent paths. Where two fragments meet, a constant is per site, and is to be multiplied by both coverages. The adsorbate's atoms vibrate harmonically on a rigid slab, with imaginary modes and those under 50 cm⁻¹ raised to that, which understates the entropy of what is loosely bound. They leave out the layer's own vibrations and the entropy of its arrangements.", "°C": [200, 300, 400], "forward": {"rev-vdW-DF2_zero_point_change_to_the_top_eV": -0.1, "rev-vdW-DF2_prefactor_over_the_top_at_300_°C_per_s": "5.2e+12", "log10_rate_constant_per_s": {"rev-vdW-DF2": [3.0, 4.7, 5.9], "r²SCAN+rVV10": [1.8, 3.7, 5.1], "optB88-vdW": [2.6, 4.3, 5.6], "RPBE": [2.8, 4.5, 5.8], "range": [1.2, 1.0, 0.8], "range_without_RPBE": [1.2, 1.0, 0.8]}}, "backward": {"rev-vdW-DF2_zero_point_change_to_the_top_eV": -0.06, "rev-vdW-DF2_prefactor_over_the_top_at_300_°C_per_s": "2.7e+11", "log10_rate_constant_per_s": {"rev-vdW-DF2": [2.9, 4.3, 5.4], "r²SCAN+rVV10": [-0.2, 1.8, 3.2], "optB88-vdW": [2.9, 4.4, 5.4], "RPBE": [-4.6, -1.8, 0.1], "range": [7.5, 6.2, 5.3], "range_without_RPBE": [3.1, 2.6, 2.2]}}}, "in_rev-vdW-DF2": {"apart": {"H2*": "H to 1 Ru (×2)", "Cl*": "Cl to 1 Ru and 1 Si", "HCl*": "it lies clear of the slab", "H*": "H to 1 Ru and 1 Si"}, "along_the_path": {"before": {"eV_against_the_top_on_the_structures_mesh": -0.61, "parting_H1–H2_Å": 0.85, "forming_H2–Cl3_Å": 2.85, "bonded": "H to 1 Ru (×2); Cl to 1 Si"}, "top": {"eV_against_the_top_on_the_structures_mesh": 0.0, "parting_H1–H2_Å": 1.12, "forming_H2–Cl3_Å": 1.5, "bonded": "H to 1 Ru; Cl to 1 Si"}, "after": {"eV_against_the_top_on_the_structures_mesh": -0.51, "parting_H1–H2_Å": 2.49, "forming_H2–Cl3_Å": 1.32, "bonded": "H to 1 Ru"}}, "at_the_top": {"bonds_to_the_slab_Å": {"H1–Ru(s)": [1.67], "Cl3–Si(s)": [2.54]}, "own_bonds_Å": {"H2–Cl3": 1.5}, "bader_charge_e": -0.28, "bader_charges_e": {"H1": -0.17, "H2": 0.31, "Cl3": -0.42}, "work_function_eV": {"the_layer_alone": 6.13, "with_it": 6.12}, "wavenumbers_cm-1": "581i 103 122 258 578 723 851 1013 1805", "to_the_nearest_spectators_Å": ["H1–Cl(l) 2.64", "H1–Cl(l) 2.84", "Cl3–Cl(l) 3.37"], "structure_Å": "H1 0.00 0.00 0.85; H2 0.62 -0.80 1.32; Cl3 1.25 -1.95 2.05; Ru(s) 0.07 -0.17 -0.81; Si(s) 0.93 -2.58 -0.39; Cl(l) 1.61 1.94 1.66; Cl(l) -1.98 1.96 1.40; Cl(l) -0.39 -4.90 2.15"}}, "notes": ["HCl* is bound differently on the clean face (Cl to 1 Ru), so the two faces' values are of unlike states."], "notes_on_the_results": {"doubts": ["Cl*, with the layer, moves an atom of the slab by about 0.76 Å, so it doesn't simply lie on the face as that was cut.", "HCl*, with the layer, moves an atom of the slab by about 0.81 Å, so it doesn't simply lie on the face as that was cut.", "H*, with the layer, moves an atom of the slab by about 0.83 Å, so it doesn't simply lie on the face as that was cut.", "The top, with the layer, moves an atom of the slab by about 0.8 Å, so it doesn't simply lie on the face as that was cut."]}, "run_times": ["a search for a fragment's layers with the learned potential PET-MAD (80 atoms): 1,948 s on 16 vCPUs (AMD EPYC).", "anneals by molecular dynamics, and relaxations with a learned potential, and not DFT (72 atoms): 99 s on one shared H100.", "relaxations with a learned potential, and not DFT (72 atoms): 2 s on one shared H100.", "rev-vdW-DF2 relaxation of a slab in our DFT code, 5 runs (72 atoms): 48 to 133 s each on 16 vCPUs (AMD EPYC).", "rev-vdW-DF2 single point on a slab in our DFT code, with a search for lower electronic states, 3 runs (72 to 75 atoms): 23 to 234 s each on 16 vCPUs (AMD EPYC, Intel Xeon).", "a search for a fragment's poses with the learned potential PET-MAD (66 atoms): 206 s on 16 vCPUs (AMD EPYC).", "a search for a step's saddles with the learned potential PET-MAD, 2 runs (67 to 75 atoms): 724 to 1,118 s each on 16 vCPUs (AMD EPYC).", "a search for a fragment's poses among spectators with the learned potential PET-MAD (74 atoms): 552 s on 16 vCPUs (AMD EPYC).", "rev-vdW-DF2 search for a saddle and its ends in our DFT code, with the learned potential PET-MAD choosing the steps (75 atoms): 1,043 s on 16 vCPUs (AMD EPYC).", "r²SCAN+rVV10 single point on a slab in our DFT code, with a search for lower electronic states, 2 runs (72 to 75 atoms): 70 to 116 s each on 16 vCPUs (AMD EPYC).", "optB88-vdW single point on a slab in our DFT code, with a search for lower electronic states, 2 runs (72 to 75 atoms): 45 to 53 s each on 16 vCPUs (AMD EPYC, Intel Xeon).", "RPBE single point on a slab in our DFT code, with a search for lower electronic states, 2 runs (72 to 75 atoms): 18 to 35 s each on 16 vCPUs (AMD EPYC).", "rev-vdW-DF2 force constants of an adsorbate by finite differences in our DFT code (75 atoms): 427 s on 16 vCPUs (Intel Xeon)."]}